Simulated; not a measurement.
{"formula": "Pd7P3", "space_group": "R-3", "property": "surface energy and work function", "of": {"face": "(1 1 -2 0)", "termination": "half a plane of Pd, with Pd at 0.45 Å beneath it as cut"}, "method": {"name": "r²SCAN on a slab", "program": "dft"}, "notes": ["The cut leaves half of one plane on each side, and a face that ends in a whole plane can have very different values.", "The cut breaks 30.4 Pd–Pd (2.76 to 3.04 Å) and 16.2 Pd–P (2.34 to 2.75 Å) bonds per nm², for the two new faces together.", "The slab is bare and stoichiometric. A learned potential (PET-OMat) chose its cut and starting positions, from which r²SCAN relaxed it."], "caution": "Some of these results are doubtful; see the notes after them.", "values": {"surface_energy_J_per_m2": null, "work_function_eV": null}, "structure": {"cell": {"a": 11.983, "c": 7.127}, "sites": [["Pd", "6c", 0, 0, 0.1987], ["Pd", "18f", 0.0306, 0.2364, 0.3819], ["Pd", "18f", 0.072, 0.5735, 0.6516], ["P", "18f", 0.0089, 0.1931, 0.7177]], "relaxed_in": "r²SCAN", "starting_structure": "a measured one from the Crystallography Open Database", "slab": {"atoms": 40, "thickness_A": 12.0, "surface_cell": {"a": 7.13, "b": 7.31, "gamma": 71.0}}}, "ground_state": {"method": "r²SCAN", "program": "dft", "energy_above_hull_meV_per_atom": 5, "magnetic_order": "none"}, "notes_on_the_results": {"notes": ["More than 3.5 Å below the face, neighbouring atoms move 0.5 Å against each other as the slab relaxes, so it may no longer be a piece of this crystal. So its figures are unreliable, and none is given as a value.", "The remaining notes are on the crystal's structure and ground state.", "The crystal's relaxation began in space group R3 with 20 atoms in the primitive cell, and ended within 0.03 Å of the higher symmetry of space group R-3."], "on_the_method": {"known_error": "None applies, since it gives no value."}}, "run_times": {"this_property": ["The learned potential PET-OMat, first guess at the structure, which DFT may not use (20 atoms): 9 s on 4 vCPUs (Intel Xeon).", "The learned potential PET-OMat, screening and relaxations of candidate slabs, 5 runs: from 1.7 min (at most 112 atoms, 1 face) to 7.7 min (at most 112 atoms, 14 faces) on 16 vCPUs (AMD EPYC), summing to 16 min.", "r²SCAN relaxation in a fixed cell, 6 runs (cell with vacuum): from 82 s (40 atoms, 30 k-points, 5 steps) to 11 min (100 atoms, 10 k-points, 13 steps) on 16 vCPUs (Intel Xeon), summing to 25 min.", "r²SCAN single point, 9 runs: from 1.7 min (40 atoms, 64 k-points, cell with vacuum) to 7.6 min (100 atoms, 24 k-points, cell with vacuum) on 16 vCPUs (Intel Xeon), summing to 30 min.", "Together these used 19 vCPU-hours.", "These runs were for 6 cuts of its faces together."]}}